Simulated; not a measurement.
{"formula": "LiCu5Br12", "space_group": "C2/m", "property": "effective masses", "method": {"name": "r²SCAN+rVV10 without spin–orbit coupling or phonons, as the bare bands' conductivity masses, averaged over each edge's carriers at 300 K", "program": "The DFT code and BoltzTraP2 26.3.1"}, "notes": ["A carrier's mass is the harmonic mean over directions.", "The distance to the next band is the least at one k-point, among the states within 0.1 eV of the edge.", "The moments are held in their order, which a real crystal may have lost at 300 K. Another order, even of nearly the same energy, can halve or double a heavy mass.", "Values are capped at 50 mₑ. A heavier mass is only rough, and the interpolation's noise can make it far too light.", "The calculated cell is nearly 6 copies of a smaller one. That folds the bands, so the next band can be the same one, brought from another wavevector.", "The remaining notes are on the crystal's structure and ground state.", "Without a U, the gap in r²SCAN+rVV10 of a compound with moments on an open d shell can be several times too narrow.", "r²SCAN+rVV10 can choose the wrong magnetic order, or give one to a crystal that really has none."], "caution": "Some of these results are doubtful; see the notes after them.", "structure": {"cell": {"a": 7.101, "b": 10.449, "c": 12.428, "beta": 102.33}, "sites": [["Li", "2a", 0, 0, 0], ["Cu", "2d", 0, 0.5, 0.5], ["Cu", "4g", 0, 0.33, 0], ["Cu", "4h", 0, 0.1676, 0.5], ["Br", "4i", 0.0685, 0, 0.3789], ["Br", "4i", 0.3411, 0, 0.8855], ["Br", "8j", 0.0717, 0.3334, 0.3798], ["Br", "8j", 0.1683, 0.1789, 0.1249]], "relaxed_in": "r²SCAN+rVV10", "starting_structure": "a calculated one from the Alexandria database"}, "values": {"electron_mass_mₑ": 5.4, "electron_masses_by_direction_mₑ": {"along b": 2.6, "along c": 6.0, "normal to the bc plane": "over 50"}, "electron_density_of_states_mass_mₑ": 7.0, "effective_density_of_conduction_states_at_300_K_per_cm3": 4.6e+20, "distance_to_the_next_conduction_band_of_its_spin_eV": 0.26, "hole_mass_mₑ": 3.1, "hole_masses_by_direction_mₑ": {"along b": 1.4, "at 6° from c": 4.1, "at 6° from the normal to the bc plane": 41}, "hole_density_of_states_mass_mₑ": 5.8, "effective_density_of_valence_states_at_300_K_per_cm3": 3.5e+20, "distance_to_the_next_valence_band_of_its_spin_eV": 0.01}, "ground_state": {"method": "r²SCAN+rVV10", "program": "dft", "energy_above_hull_meV_per_atom": 21, "magnetic_order": "antiferromagnetic", "kind_of_order_is_decided_in_this_method": false}, "notes_on_the_results": {"notes": ["Electrons: 2.62 mₑ along b, 6.01 along c and 220 normal to the bc plane, with a harmonic mean of 5.43. Their density-of-states mass, with all bands and valleys, is 6.96 mₑ. At the edge's own wavevector, the next band of its spin lies 0.36 eV higher. Among the states within 0.1 eV of the edge, that vertical distance falls to about 0.26 eV.", "The gap of these bands, 0.15 eV, is well under HSE06's, 0.57, but HSE06 can overstate the gaps of such compounds, so either may be the nearer.", "The real crystal may be a metal, without these band edges.", "The remaining notes are on the crystal's structure and ground state.", "The magnetic order is undecided, since the lowest states are too close to rank with confidence."], "on_the_method": {"known_error": "We have no test on magnets or on bands as narrow as its electrons' and holes', whose masses depend strongly on the functional, and whose real carriers often hop as small polarons."}}, "run_times": {"this_property": ["r²SCAN+rVV10 single point with band energies, 10 runs (36 atoms, 128 k-points, spin-polarised): from 3.6 min (bands at 37 k-points) to 9.1 min (bands at 160 k-points) on 16 vCPUs (Intel Xeon), summing to 62 min.", "BoltzTraP2, band interpolation and Boltzmann transport (36 atoms, 20 bands, 552 irreducible k-points): 5 s on 4 vCPUs (AMD EPYC).", "Together these used 17 vCPU-hours."]}}